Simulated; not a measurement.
{"formula": "Li2YInS4", "space_group": "P2/m", "property": "band gap", "method": {"name": "HSE06, without phonons or spin–orbit coupling, but for the values that name the coupling", "program": "dft", "known_error": "In our tests on 150 semiconductors to which it gave 1 to 4 eV, HSE06 missed the measured gap by 0.3 eV on average, and was up to about 1 eV too narrow in ionic ones."}, "notes": ["HSE06's band edges were sought on its k-mesh, at points where the ground state's bands lie at or near their edges, and where its own levels pointed to a narrower gap. So a place that symmetry doesn't fix is usually taken from those bands, and is only rough.", "Coordinates of k are in the reciprocal axes of the conventional cell."], "values": {"band_gap_eV": 2.29, "gap_type": "indirect", "valence_top_at": "near k = (0, 0.1, 0)", "conduction_bottom_at": "zone-boundary point k = (0.5, 0.5, −0.5)", "least_direct_gap_eV": 2.53, "least_direct_gap_at": "zone-boundary point k = (0.5, 0.5, −0.5)", "band_gap_with_spin_orbit_eV": 2.28}, "structure": {"cell": {"a": 6.586, "b": 3.831, "c": 6.604, "beta": 109.58}, "sites": [["Li", "1a", 0, 0, 0], ["Li", "1f", 0, 0.5, 0.5], ["Y", "1e", 0.5, 0.5, 0], ["In", "1g", 0.5, 0, 0.5], ["S", "2m", 0.248, 0, 0.7462], ["S", "2n", 0.2558, 0.5, 0.2636]], "relaxed_in": "r²SCAN", "starting_structure": "a calculated one from the Alexandria database"}, "ground_state": {"method": "r²SCAN", "program": "dft", "energy_above_hull_meV_per_atom": 43, "band_gap_eV": 1.77, "magnetic_order": "none"}, "notes_on_the_results": {"notes": ["The gap with spin–orbit coupling is HSE06's, less the 0.01 eV that the coupling takes from the gap in r²SCAN on this structure."]}, "run_times": {"this_property": ["HSE06 single point with band energies (8 atoms, 54 k-points, bands at 9 k-points): 9 s on 16 vCPUs (Intel Xeon).", "r²SCAN+SOC single point with band energies (8 atoms, 54 k-points, with a search for the band edges over many further k-points): 14 s on 16 vCPUs (Intel Xeon).", "Together these used 6.1 vCPU-minutes.", "Of these, the runs added for a study of the band edges with spin–orbit coupling (methods run: r²SCAN+SOC) used 3.7 vCPU-minutes.", "A calculation may also rest on runs that weren't added for it."]}}